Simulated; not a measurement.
{"formula": "V2Mo2O11", "space_group": "R-3m", "property": "large polarons", "method": {"name": "r²SCAN+rVV10, by Fröhlich's model and Feynman's solution of it, from the band masses, the Born charges and the vibrations at Γ, with the response to a field in r²SCAN", "program": "dft", "known_error": "In our tests on six simple semiconductors and halides, the electrons' coupling lay within 20% of the value that follows from measurements in five (listed by Devreese, arXiv:cond-mat/0004497) and was half of it in CuCl (whose measured phonon we took from memory), and holes, edges of d or f bands and compounds of Pb, Bi or Po weren't tested."}, "caution": "Some of these results are doubtful; see the notes after them.", "values": {"electron_frohlich_coupling": null, "electron_polaron_binding_meV": null, "electron_polaron_mass_m_e": null, "hole_frohlich_coupling": null, "hole_polaron_binding_meV": null, "hole_polaron_mass_m_e": null, "mean_longitudinal_polar_phonon_meV": null}, "structure": {"cell": {"a": 5.393, "c": 24.456}, "sites": [["V", "6c", 0, 0, 0.1304], ["Mo", "6c", 0, 0, 0.387], ["O", "6c", 0, 0, 0.317], ["O", "9d", 0.5, 0, 0.5], ["O", "18h", 0.1559, 0.8441, 0.0795]], "relaxed_in": "r²SCAN+rVV10", "starting_structure": "a calculated one from the Open Quantum Materials Database"}, "ground_state": {"method": "r²SCAN+rVV10", "program": "dft", "energy_above_hull_meV_per_atom": 114, "magnetic_order": "none"}, "notes_on_the_results": {"notes": ["A vibration at Γ is imaginary, at 460i cm⁻¹, so the crystal would distort. That vibration's kinetic energy is 61% O and 39% V. The model can't be solved with that vibration. ε∞, which doesn't depend on the vibrations, is 7.39.", "The remaining notes are on the crystal's structure and ground state.", "At its size, the gap in r²SCAN+rVV10 is typically 20 to 40% too narrow, by our tests, and can be under half the real one."]}, "run_times": {"this_property": ["r²SCAN+rVV10 finite-difference Γ-point phonons with their ground state (15 atoms, 108 k-points): 87 s on 16 vCPUs (AMD EPYC).", "r²SCAN DFPT permittivity and Born charges with their ground state (15 atoms, 108 k-points, further k-points of its own for the field's response): 19 s on 16 vCPUs (AMD EPYC).", "r²SCAN+rVV10 single point with band energies, 2 runs (15 atoms, 108 k-points, bands at 56 k-points): 8 to 9 s each on 16 vCPUs (AMD EPYC).", "r²SCAN+rVV10 single point with band energies, 3 runs (15 atoms, 108 k-points): from 7 s (bands at 6 k-points) to 9 s (bands at 18 k-points) on 4 vCPUs (AMD EPYC), summing to 25 s.", "Together these used 34 vCPU-minutes."]}}